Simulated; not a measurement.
{"conductor": "Ir (fcc)", "boundary": "Σ3 (110)/(114)[1-10] asymmetric tilt boundary", "disorientation_deg": 60.0, "series": ["The resistance of grain boundaries in Ir (fcc): the misorientation of the (111) twin, on other planes through [1-10]", "The resistance of the Σ3 (110)/(114)[1-10] asymmetric tilt boundary in cubic conductors"], "method": "Landauer transmission at zero bias between two semi-infinite perfect crystals, from plane-wave PAW DFT in our DFT code, in r²SCAN, PBEsol, LAK (the meta-GGA of Lebeda, Aschebrock and Kümmel) and PBEsol+SOC (with spin–orbit coupling), all on one structure. The junction's potential comes from a slab of 108 atoms, with about 15 Å or more of each crystal, k-points that span 38 Å or more, a Gaussian smearing of 0.1 eV and no search for lower electronic states. The program then solved that slab again with Fermi–Dirac occupations at 300 K, on k-points that it chose for an error of 1% in the resistance (232 inequivalent ones in r²SCAN, where the table of runs counts the first run's). Each crystal's potential comes from a bulk run of its own. The plane waves fade out smoothly around 570 eV in r²SCAN, 330 eV in PBEsol, 570 eV in LAK and 330 eV in PBEsol+SOC. The conductance per area, G, is averaged over the electrons' energies at 300 K, with the atoms at rest, and is summed over 354 inequivalent k-points in r²SCAN, which the program refined. With G₁ and G₂ the perfect crystals' ballistic conductances, the specific resistance is 1/G − (1/G₁ + 1/G₂)/2, a formula that takes the arriving electrons' directions to be randomised. 1 fΩ m² is 10⁻¹⁵ Ω m².", "structure_found_by": "The clean boundary is flat, ordered and at 0 K. 1,179 trials on interatomic potentials, ranked by the learned potential PET-MAD, proposed its forms. r²SCAN relaxed the best in a periodic bicrystal, whose boundaries are about 13 Å apart, and this is the lowest that ended soundly, or the simplest that ties with it. It was then set between two perfect crystals at r²SCAN's lattice, which were held at the offset of that bicrystal's grains, and r²SCAN relaxed the 19 Å between them again, in a slab with about 7 Å or more of each.", "tests": "On 15 ordered grain boundaries in 11 conductors, 25 Å of each crystal in the slab changed the resistance by at most 0.5%. Relaxing a region about 10 Å thicker around each of those boundaries changed its resistance by at most 2%. As a second code, SIESTA with TBtrans repeated 200 of our smaller ordered boundaries in PBEsol, on the same structures and by the same formula. Of those, 95 had a guest, and 183 were drawn at random. It gave no result on 2 more. Our DFT code's whole resistance differed from SIESTA's by a median 1.3%, and by at most 20%.", "lab_check": "This method missed its lab check. As a share of what measured polycrystals show for each boundary crossed, which is itself uncertain by up to twofold, the median resistance of clean coincidence boundaries was about 90% in Al, 20% in Cu and 20% in Ni. Against less certain measurements it was about 50% in Au and 80% in Mo. Aluminium's coherent twin resisted 9 times as much as in its one measurement, in each of two programs. Earlier studies by this method missed too, as real boundaries in bulk metals resisted more than the calculated ones.", "doubts": ["Some of these results are doubtful; see the notes after them."], "results": {"r²SCAN": {"specific_resistance_fOhm_m2": 0.379, "conductance_per_fOhm_m2": 1.148, "perfect_crystal's_ballistic_conductance_per_fOhm_m2": {"lower grain": 2.01, "upper grain": 2.05}, "percent_of_channels_reflected": {"lower grain": 43.0, "upper grain": 43.9}, "percent_that_must_reflect_for_want_of_a_channel_at_the_same_wavevector_of_this_cell": {"lower grain": 5.0, "upper grain": 7.0}, "program's_estimate_of_the_k_sum's_error_in_the_conductance_percent": 0.6}, "PBEsol": {"specific_resistance_fOhm_m2": 0.374, "conductance_per_fOhm_m2": 1.16, "perfect_crystal's_ballistic_conductance_per_fOhm_m2": {"lower grain": 2.03, "upper grain": 2.06}, "percent_of_channels_reflected": {"lower grain": 42.9, "upper grain": 43.8}, "percent_that_must_reflect_for_want_of_a_channel_at_the_same_wavevector_of_this_cell": {"lower grain": 5.0, "upper grain": 7.0}, "program's_estimate_of_the_k_sum's_error_in_the_conductance_percent": 0.6}, "LAK": {"specific_resistance_fOhm_m2": 0.394, "conductance_per_fOhm_m2": 1.118, "perfect_crystal's_ballistic_conductance_per_fOhm_m2": {"lower grain": 1.98, "upper grain": 2.01}, "percent_of_channels_reflected": {"lower grain": 43.6, "upper grain": 44.5}, "percent_that_must_reflect_for_want_of_a_channel_at_the_same_wavevector_of_this_cell": {"lower grain": 5.0, "upper grain": 7.0}, "program's_estimate_of_the_k_sum's_error_in_the_conductance_percent": 0.6}, "PBEsol+SOC": {"specific_resistance_fOhm_m2": 0.411, "conductance_per_fOhm_m2": 1.079, "perfect_crystal's_ballistic_conductance_per_fOhm_m2": {"lower grain": 1.92, "upper grain": 1.95}, "percent_of_channels_reflected": {"lower grain": 43.9, "upper grain": 44.6}, "percent_that_must_reflect_for_want_of_a_channel_at_the_same_wavevector_of_this_cell": {"lower grain": 6.0, "upper grain": 7.0}, "program's_estimate_of_the_k_sum's_error_in_the_conductance_percent": 0.7}}, "range_across_methods_as_percent_of_their_mean": 9.5, "resistivity_that_one_such_boundary_across_a_line_every_10_nm_would_add_uOhm_cm": {"r²SCAN": 3.79, "PBEsol": 3.74, "LAK": 3.94, "PBEsol+SOC": 4.11}, "copper_calculated_likewise": {"boundary": "Σ3 (110)/(114)[1-10] asymmetric tilt boundary", "specific_resistance_fOhm_m2": {"r²SCAN": 0.0971, "PBEsol": 0.0963, "LAK": 0.1}, "this_boundary's_over_that": {"r²SCAN": 3.9, "PBEsol": 3.9, "LAK": 3.9}}, "the_boundary": {"about": "In r²SCAN, for the clean boundary in the periodic bicrystal. A bond joins atoms within 3.28 Å. An atom is disturbed if its neighbours lie, as a root mean square, over a tenth of the shortest bond from their places in either grain.", "lattice_constants_A": [3.845, 3.845, 3.845], "energy_J_m2": 1.145, "excess_volume_A3_per_A2": 0.21, "repeat's_area_A2": 31.4, "the_boundary's_plane_is": "no mirror or glide plane", "disturbed_atoms_per_nm2": 28.7, "net_bonds_missing_per_nm2": 12.8, "shortest_distances_A": {"bicrystal": {"Ir–Ir": 2.61}, "bulk": {"Ir–Ir": 2.72}}}, "its_electrons": {"method": "r²SCAN", "percent_reflected_at_0.15_eV_below_the_Fermi_level_at_it_and_0.15_eV_above": [44, 44, 43], "least_and_most_Bader_charge_e": {"between_the_crystals": {"Ir": [-0.04, 0.05]}, "in_the_lower_crystal": {"Ir": 0.0}}}, "structure": {"repeat_in_the_plane_A": [[2.7188, 0.0, 0.0], [0.0, 11.5349, 0.0]], "lower_crystal": {"fills_the_heights_below_A": 4.233, "vectors_A": [[-2.7188, 0.0, 0.0], [0.0, -3.845, 0.0], [1.3594, 1.9225, 1.3594]], "atoms_A": [["Ir", 0.68, 8.651, 6.272]]}, "atoms_between_A": [["Ir", 2.039, 6.73, 4.909], ["Ir", 2.039, 2.881, 4.901], ["Ir", 2.039, 10.574, 4.923], ["Ir", 0.68, 8.649, 6.288], ["Ir", 0.68, 4.803, 6.264], ["Ir", 0.68, 0.963, 6.271], ["Ir", 2.039, 2.889, 7.615], ["Ir", 2.039, 6.727, 7.614], ["Ir", 2.039, 10.564, 7.638], ["Ir", 0.68, 0.952, 8.981], ["Ir", 0.68, 4.835, 8.986], ["Ir", 0.68, 8.635, 9.031], ["Ir", 2.039, 2.89, 10.303], ["Ir", 2.039, 6.756, 10.371], ["Ir", 2.039, 10.53, 10.368], ["Ir", 0.68, 0.903, 11.623], ["Ir", 0.68, 4.81, 11.661], ["Ir", 0.68, 8.683, 11.865], ["Ir", 2.039, 2.8, 12.966], ["Ir", 2.039, 6.727, 13.066], ["Ir", 2.039, 0.118, 13.736], ["Ir", 0.68, 4.698, 14.302], ["Ir", 2.039, 9.074, 14.413], ["Ir", 0.68, 2.005, 15.138], ["Ir", 2.039, 6.535, 15.662], ["Ir", 0.68, 10.94, 15.933], ["Ir", 2.039, 3.915, 16.494], ["Ir", 0.68, 8.466, 16.834], ["Ir", 2.039, 1.344, 17.364], ["Ir", 0.68, 5.859, 17.848], ["Ir", 2.039, 10.351, 18.258], ["Ir", 0.68, 3.274, 18.737], ["Ir", 2.039, 7.798, 19.144], ["Ir", 0.68, 0.724, 19.632], ["Ir", 2.039, 5.207, 20.088], ["Ir", 0.68, 9.702, 20.519], ["Ir", 2.039, 2.643, 20.995], ["Ir", 0.68, 7.136, 21.424], ["Ir", 2.039, 0.084, 21.898], ["Ir", 0.68, 4.566, 22.348], ["Ir", 2.039, 9.055, 22.786], ["Ir", 0.68, 2.004, 23.254]], "upper_crystal": {"fills_the_heights_above_A": 23.477, "vectors_A": [[2.7188, 0.0, 0.0], [0.0, 11.5349, 0.0], [-1.3594, 4.4858, 0.4531]], "atoms_A": [["Ir", 2.039, 5.208, 20.079]]}}, "notes_on_the_results": {"doubts": ["In PBEsol+SOC: the program didn't reach its target for the k-points.", "In the transmission's longer slab r²SCAN leaves a force of 0.12 eV/Å on a relaxed atom."]}, "run_times": ["r²SCAN relaxation between two leads, in our DFT code (72 atoms): 13 s on one H200.", "r²SCAN transmission in our DFT code (108 atoms): 386 s on one H200.", "PBEsol transmission in our DFT code (108 atoms): 200 s on one H100.", "LAK transmission in our DFT code (108 atoms): 383 s on one H200.", "transmission in our DFT code, with no result as it passed its time limit: 7,204 s on one H200.", "PBEsol+SOC transmission in our DFT code (108 atoms): 27,960 s on 32 vCPUs (AMD EPYC)."]}